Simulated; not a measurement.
{"property": "core-level binding energies and their shifts (XPS)", "surface": "dried amorphous SiO₂, with strained, exposed Si and 1.4 free OH per nm²", "species": "Si2Cl6 (hexachlorodisilane), after a reaction on the surface. It is split into Cl5Si2 (bonded to the surface's O) and Cl (bonded to the surface's Si). Within the adsorbate 1 Si–Cl bond opened. Within the slab 1 Si–O bond opened.", "series": ["Core levels of the products of the adsorption of Si2Cl6 on amorphous SiO₂, changing how the surface is ended"], "slab": "The slab was cut from a glass that the learned potential PET-MAD-S 1.6 quenched from the melt, and that r²SCAN+rVV10 relaxed to zero stress. Its lower part is held, and the cut bonds there are capped with H or OH. That potential chose which silanols to condense, and annealed the top, and r²SCAN+rVV10 then chose among several forms. Here its cell has 58 O, 31 Si, 8 H and 6 Cl in all, on 1.45 nm², which makes 0.69 of the added species per nm². This is one patch of 1.5 nm² of one glass, whose sites differ from each other and from other patches'. It has strained small rings, and hollows about 5 Å deep. Its two silanols are a vicinal pair, with no hydrogen bond. One top Si is strongly flattened, and may be unusually reactive. The clean face is metastable, as a rearranged form of a slab of 95 atoms lies about 2.4 eV lower in r²SCAN+rVV10.", "definition": "A binding energy is the energy that takes one electron out of that atom's core shell, with the other electrons relaxed and the nuclei held, as in the main line of an X-ray photoelectron spectrum (XPS). It counts from the clean face's vacuum level, with the substrate's own lines held where they are on the clean face, as spectra are aligned in practice. A measured spectrum counts from the sample's Fermi level, and so lies several eV lower, so it's the distances between the lines here, the substrate's included, that compare with one. A shift is this line less the other, so that a positive one is a higher binding energy. Its initial-state part is the change in the depth of the shell's Kohn–Sham level without a hole, and its final-state part is the rest, which is negative where the hole is better screened. Satellites, multiplets and vibrations are left out.", "method": "Plane-wave PAW DFT in VASP 6.6.1, in r²SCAN, HSE06 and PBEsol, all on that one structure, with a cutoff of 450 eV, real-space projectors, Gaussian smearing of 0.05 eV, the Γ point, and the Coulomb kernel cut off across the vacuum. The PAW files are O, Si_GW, H and Cl_GW. Each energy is the difference of two self-consistent total energies, with and without the hole (ΔSCF). The hole is spherical and has no spin, and the rest of the core is frozen. The runs have no spin. The electron leaves the slab. Our own classical correction turns the thin slab, with a hole in every cell, into a thick solid with one hole. It treats the hole as a charge in a layered dielectric (after Komsa and Pasquarello, Phys. Rev. Lett. 110, 095505, 2013), whose permittivity is the slab's own answer to a field in r²SCAN. With a hole the bands' fillings are held, with few or no empty bands, so VASP's warnings of too few bands and of their order are expected. The energy is minimised until a step gains under 3 meV, or for at most 16 steps (twice, if those still gain over 30), in PBEsol from the ground state's orbitals, and then in each other functional from the last one's. That aims at the state which grows out of the ground state, though where the hole pulls an empty level down, electrons can drift into it. Charges are Bader's, from critic2, and count the hole's own. They're only a rough guide to a shift, since a hole makes its atom's basin swell, and the border between two atoms of one element moves easily. So a species' gain of Bader electrons overstates what the hole draws from the slab, most of all where its atom is bonded to the surface. A bond here is a distance within about 0.4 Å of the sum of two covalent radii.", "scale": "The calculation gives only differences, so each functional is made to match one measured line of each element, which no shift depends on: Si 2p3/2 at 107.1 eV in SiH4 gas (our estimate from the 107.3 eV that Ozaki et al., 2016 give for Si 2p, which we take for the doublet's centre); Cl 2p3/2 at 207.39 eV in HCl gas (as given by Beach, 1985); O 1s at 539.9 eV in H2O gas (as given by Ozaki et al., 2016).", "known_errors": "Our lab check was on OH, water and small molecules on oxides, half of them on TiO₂. r²SCAN missed 14 measured shifts between two lines of one element in one sample by 0.30 eV on average, or 11% of their mean size (HSE06 by 0.31 eV and PBEsol by 0.29 eV), and by 1.1 at most, and had the right sign in 14 of the 14 of 0.2 eV or more. It missed 4 distances between lines of unlike elements by 0.34 eV on average, or 0.16% (HSE06 by 0.26 eV and PBEsol by 0.53 eV), and by 0.5 at most. That met our own marks. It had no case like this one, with such a species on this sort of substrate, so these values' errors may be larger. On the molecules by which we chose the PAW files, r²SCAN's shifts differed on average from those of all-electron PySCF, whose whole core relaxes, by 0.18 eV for Si (7%; 6 molecules; 0.11 eV in the final-state part alone), 0.09 eV for Cl (3%; 7 molecules; 0.03 eV in the final-state part alone) and 0.03 eV for O (2%; 8 molecules; 0.05 eV in the final-state part alone). In tests on a few insulators and semiconductors, a line moved by 0.03 eV on average and 0.16 at most with the holes twice as far apart, at the same coverage (21 holes, in PBEsol); by 0.03 eV on average and 0.10 at most with a thicker slab (9 holes, in PBEsol); by 0.01 eV on average and 0.08 at most with a finer k-mesh (15 holes, in PBEsol); by 0.03 eV on average and 0.13 at most with a cutoff of 600 eV and exact projectors (9 holes, in r²SCAN). Between our thin slabs of one compound, the distance of the substrate's own lines from each other varies by up to about 0.4 eV (0.7 in SrTiO₃). No shift of a surface species from a free molecule was checked against measurements, and such a one also has the error of the face's vacuum level. The lines are for this coverage, and include the field of the species in the other cells. In three PBEsol tests outside metals, a quarter of the coverage moved a line by 0.14 to 0.37 eV, or 14 to 27% of the species' change to the vacuum level. A line also depends on its structure: bonds 0.02 Å shorter moved one molecule's Hf 4f by 0.22 eV.", "substrate": {"about": "Its own lines are of a hole on one atom near the clean slab's middle, which is only 5 Å under its outermost atoms, moved by their initial-state shifts to the mean of that element's atoms there.", "binding_energy_eV": {"Si 2p3/2": {"r²SCAN": 108.81, "HSE06": 108.85, "PBEsol": 108.57}, "O 1s": {"r²SCAN": 538.17, "HSE06": 538.16, "PBEsol": 538.18}}, "standard_deviation_of_those_atoms'_levels_in_r²SCAN_eV": {"Si": 0.18, "O": 0.16}, "electronic_permittivity_in_the_slab's_middle_in_r²SCAN": 2.3, "change_of_the_vacuum_level_from_the_clean_face's_in_r²SCAN_eV": 0.07}, "lines": [{"line": "Si 2p3/2", "atom": "Si1", "which_is": "Si in Cl5Si2, bonded to 2 Cl and Si, and to O of the surface", "atoms_like_it_with_itself": 1, "bond_lengths_ang": {"Cl": [2.04, 2.05], "Si": [2.36], "surface O": [1.61]}, "height_over_the_clean_face's_outermost_heavy_atom_ang": 0.5, "binding_energy_eV": {"r²SCAN": 108.55, "HSE06": 108.66, "PBEsol": 108.39}, "shifts": [{"from": "the substrate's own line", "eV": {"r²SCAN": -0.26, "HSE06": -0.19, "PBEsol": -0.18}, "initial-state_part_in_r²SCAN_eV": 0.44, "final-state_part_in_r²SCAN_eV": -0.7}, {"from": "free Si2Cl6's Si bonded to 3 Cl and Si", "eV": {"r²SCAN": -0.63, "HSE06": -0.64, "PBEsol": -0.66}, "initial-state_part_in_r²SCAN_eV": -0.09, "final-state_part_in_r²SCAN_eV": -0.54}], "in_r²SCAN": {"bader_charge_without_and_with_the_hole_e": [2.28, 1.7], "species'_gain_of_bader_electrons_with_the_hole": 0.22, "correction_for_the_hole's_images_already_included_eV": 2.44}}, {"line": "Cl 2p3/2", "atom": "Cl2", "which_is": "Cl, bonded to Si of the surface", "atoms_like_it_with_itself": 1, "bond_lengths_ang": {"surface Si": [2.03]}, "height_over_the_clean_face's_outermost_heavy_atom_ang": 0.3, "binding_energy_eV": {"r²SCAN": 205.92, "HSE06": 205.93, "PBEsol": 205.87}, "shifts": [{"from": "free Si2Cl6's Cl bonded to Si", "eV": {"r²SCAN": -0.54, "HSE06": -0.54, "PBEsol": -0.55}, "initial-state_part_in_r²SCAN_eV": -0.13, "final-state_part_in_r²SCAN_eV": -0.41}], "in_r²SCAN": {"bader_charge_without_and_with_the_hole_e": [-0.76, 0.04], "species'_gain_of_bader_electrons_with_the_hole": 0.17, "correction_for_the_hole's_images_already_included_eV": 2.34}}, {"line": "Si 2p3/2", "atom": "Si3", "which_is": "Si in Cl5Si2, bonded to 3 Cl and Si", "atoms_like_it_with_itself": 1, "bond_lengths_ang": {"Cl": [2.03, 2.03, 2.04], "Si": [2.36]}, "height_over_the_clean_face's_outermost_heavy_atom_ang": 2.5, "binding_energy_eV": {"r²SCAN": 108.7, "HSE06": 108.81, "PBEsol": 108.54}, "shifts": [{"from": "the substrate's own line", "eV": {"r²SCAN": -0.11, "HSE06": -0.04, "PBEsol": -0.03}, "initial-state_part_in_r²SCAN_eV": 0.6, "final-state_part_in_r²SCAN_eV": -0.71}, {"from": "free Si2Cl6's Si bonded to 3 Cl and Si", "eV": {"r²SCAN": -0.49, "HSE06": -0.49, "PBEsol": -0.51}, "initial-state_part_in_r²SCAN_eV": 0.07, "final-state_part_in_r²SCAN_eV": -0.56}], "in_r²SCAN": {"bader_charge_without_and_with_the_hole_e": [2.19, 1.4], "species'_gain_of_bader_electrons_with_the_hole": 0.1, "correction_for_the_hole's_images_already_included_eV": 2.56}}, {"line": "Cl 2p3/2", "atom": "Cl4", "which_is": "Cl in Cl5Si2, bonded to Si", "atoms_like_it_with_itself": 5, "bond_lengths_ang": {"Si": [2.04]}, "height_over_the_clean_face's_outermost_heavy_atom_ang": 2.1, "binding_energy_eV": {"r²SCAN": 205.88, "HSE06": 205.89, "PBEsol": 205.82}, "shifts": [{"from": "free Si2Cl6's Cl bonded to Si", "eV": {"r²SCAN": -0.57, "HSE06": -0.58, "PBEsol": -0.6}, "initial-state_part_in_r²SCAN_eV": 0.06, "final-state_part_in_r²SCAN_eV": -0.63}], "in_r²SCAN": {"bader_charge_without_and_with_the_hole_e": [-0.73, 0.02], "species'_gain_of_bader_electrons_with_the_hole": 0.07, "range_of_the_like_atoms'_initial-state_shifts_from_this_one_eV": [-0.09, 0.02], "correction_for_the_hole's_images_already_included_eV": 2.55}}, {"line": "Si 2p3/2", "atom": "Si5", "which_is": "surface Si bonded to 3 O, and to Cl of the species", "atoms_like_it_with_itself": 1, "bond_lengths_ang": {"O": [1.61, 1.61, 1.62], "species Cl": [2.03]}, "height_over_the_clean_face's_outermost_heavy_atom_ang": -1.5, "binding_energy_eV": {"r²SCAN": 109.07, "HSE06": 109.12, "PBEsol": 108.81}, "shifts": [{"from": "the substrate's own line", "eV": {"r²SCAN": 0.26, "HSE06": 0.27, "PBEsol": 0.24}, "initial-state_part_in_r²SCAN_eV": 0.41, "final-state_part_in_r²SCAN_eV": -0.15}], "in_r²SCAN": {"bader_charge_without_and_with_the_hole_e": [3.17, 3.25], "correction_for_the_hole's_images_already_included_eV": 2.26}}, {"line": "O 1s", "atom": "O6", "which_is": "surface O bonded to Si, and to Si of the species", "atoms_like_it_with_itself": 1, "bond_lengths_ang": {"Si": [1.63], "species Si": [1.61]}, "height_over_the_clean_face's_outermost_heavy_atom_ang": -0.8, "binding_energy_eV": {"r²SCAN": 538.15, "HSE06": 538.12, "PBEsol": 538.13}, "shifts": [{"from": "the substrate's own line", "eV": {"r²SCAN": -0.02, "HSE06": -0.04, "PBEsol": -0.04}, "initial-state_part_in_r²SCAN_eV": 0.31, "final-state_part_in_r²SCAN_eV": -0.33}], "in_r²SCAN": {"bader_charge_without_and_with_the_hole_e": [-1.61, -0.92], "correction_for_the_hole's_images_already_included_eV": 2.35}}], "agreement_of_the_functionals": {"shifts_whose_sign_they_agree_on": 6, "shifts_whose_sign_they_disagree_on": 0, "other_shifts_within_0.1_eV_of_zero_in_one_or_more": 2, "their_mean_span": "0.04 eV, or 11% of the shifts' mean size"}, "clean_face's_top_atoms'_binding_energies_in_r²SCAN_eV": ["O bonded to H and Si, 0.3 Å deep: 538.64", "Si bonded to 4 O, 1.1 Å deep: 109.34", "O bonded to 2 Si, 1.6 Å deep: 537.91"], "structure": {"about": "In Å, with z along the outward normal. The atoms with lines are numbered, and the rest of the species and the slab's nearest atoms follow.", "cell_ang": [[12.048, 0.0, 0.0], [-0.184, 12.041, 0.0], [0.0, 0.0, 24.0]], "atoms": ["Si1 0.00 0.00 0.00", "Cl2 3.64 2.98 -0.29", "Si3 0.42 1.30 1.92", "Cl4 0.33 3.30 1.52", "Si5 2.63 2.80 -2.04", "O6 -0.41 0.84 -1.31", "Cl 1.66 -1.08 -0.46", "Cl -1.51 -1.31 0.46", "Cl -0.98 0.88 3.34", "Cl 2.27 0.85 2.65", "O 3.23 3.88 -3.07", "O 1.09 3.23 -1.80", "O 2.85 1.28 -2.58", "Si -1.60 1.73 -1.97", "H -0.32 -3.06 -0.70", "O -2.99 1.03 -1.50", "O -1.39 3.27 -1.44", "O -1.51 1.57 -3.61", "Si 2.93 4.33 -4.59", "Si 3.89 0.52 -3.60", "Si -0.15 4.27 -1.89", "H 4.43 -5.94 -0.65", "O -0.27 -4.01 -0.76", "O 0.57 0.13 -4.31", "O 0.53 2.76 -4.55", "O 4.86 1.67 -4.16", "O 4.56 -2.50 -1.16", "O 2.32 -4.24 -1.41", "Si -0.32 1.40 -4.72", "O 2.83 3.02 -5.54"]}, "run_times": ["the ground state of a slab in VASP, in PBEsol and then r²SCAN and then HSE06, with its answer to a field (103 atoms): 993 s on 16 vCPUs (Intel Xeon).", "a core hole of a slab in VASP, in PBEsol and then r²SCAN and then HSE06, 6 runs (103 atoms): 519 to 759 s each on 16 vCPUs (AMD EPYC)."]}